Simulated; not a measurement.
{"formula": "BaCu3Rh4O12", "space_group": "Im-3", "property": "plasma frequency and Fermi velocity", "method": {"name": "r²SCAN+U (U = 3 eV on Cu)", "program": "The DFT code and BoltzTraP2 26.3.1", "known_error": "In our tests on 28 metals, its plasma frequencies missed the measured ones by 13% in the median and were mostly too high, most of all in the magnets Fe and FeSn, at 1.7 and 2.6 times the measured."}, "notes": ["BoltzTraP2 interpolated the bands from 923 irreducible k-points. The sums over the Fermi surface are at 300 K, without spin–orbit coupling. The plasma frequency is Drude's, unscreened. All electrons are taken to have one mean free path λ, which isn't calculated. Correlations that make electrons heavier are left out.", "These figures depend on the U, and this method can leave a real Mott insulator metallic.", "These are the figures of the magnetic order that is given, and can change much with that order.", "The remaining notes are on the crystal's structure and ground state.", "r²SCAN+U can choose the wrong magnetic order, or give one to a crystal that really has none."], "caution": "The crystal's structure or ground state is in some doubt; see the notes after the results.", "values": {"plasma_frequency_eV": 1.86, "rms_fermi_velocity_1e5_m_per_s": 2.1, "resistivity_times_mean_free_path_1e-16_ohm_m2": 32.6, "spin_polarisation_of_current_percent": -100}, "structure": {"cell": {"a": 7.511}, "sites": [["Ba", "2a", 0, 0, 0], ["Cu", "6b", 0, 0.5, 0.5], ["Rh", "8c", 0.25, 0.25, 0.25], ["O", "24g", 0, 0.1813, 0.3142]], "relaxed_in": "r²SCAN+U (U = 3 eV on Cu)", "starting_structure": "a calculated one from the Alexandria database"}, "ground_state": {"method": "r²SCAN+U", "program": "dft", "energy_above_hull_meV_per_atom": 56, "magnetic_order": "ferromagnetic"}, "notes_on_the_results": {"notes": ["The mean plasma frequency is 0.09 eV for the majority spin and 1.86 eV for the minority spin, which add in squares. In these sums the two spins have 0.01 and 0.31 states per eV and atom, with root-mean-square velocities of 0.70 and 2.12 × 10⁵ m/s. With one relaxation time, the current's spin polarisation is 100%, in favour of the minority spin.", "The remaining notes are on the crystal's structure and ground state.", "The Rh ions lie on a symmetry axis and, by a rough count from the net moment, may have their d level partly filled, and no run started from a Jahn–Teller distortion that alternates from ion to ion. So r²SCAN+U could have missed a gap that needs such a distortion, or an order of the orbitals or charges.", "The crystal comes out as a metal with its U, which suits insulators: a U favours moments, and an order of charges or orbitals that would open a gap can be missed.", "The ground state leaves out spin–orbit coupling, which is strong on Rh, and can change or remove the moments, and with them the order and any gap."]}, "run_times": {"this_property": ["r²SCAN+U single point with band energies, 11 runs (20 atoms, 8×8×8 k-mesh, spin-polarised): from 36 s (bands at 308 k-points) to 2.4 min (bands at 320 k-points) on 16 vCPUs, summing to 14 min.", "BoltzTraP2, band interpolation and Boltzmann transport, 5 runs (20 atoms): from 6 s (15 bands, 24 irreducible k-points) to 16 s (16 bands, 923 irreducible k-points) on 4 vCPUs (AMD EPYC), summing to 45 s.", "Together these used 3.7 vCPU-hours."]}}